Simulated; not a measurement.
{"formula": "MnTe5", "space_group": "Cmmm", "property": "magnetic moments under pressure", "method": {"name": "r²SCAN+rVV10, from cells of slightly less and more volume with the shape and atoms relaxed, at 0 K", "program": "dft", "known_error": "In our tests of r²SCAN on three strongly magnetic metals, the net moment's fall with pressure was within 12% of the measured one in two of them, but three times too small in YFe₂, and in 29 crystals whose d ln m/d ln V was 1 or more, another meta-GGA found no magnetic order in half, and typically differed by a factor of two in the rest."}, "notes": ["Its molecules, chains or layers are only weakly bound to one another, so the modulus, and any slope per GPa, is rough.", "The values leave out spin–orbit coupling.", "The remaining notes are on the crystal's structure and ground state.", "r²SCAN+rVV10 can give a metal moments that are too large, or that the real one lacks, and can choose the wrong order."], "caution": "Some of these results are doubtful; see the notes after them.", "values": {"log_moment_slope_with_log_volume": 0.26, "hydrostatic_bulk_modulus_GPa": 26.6}, "structure": {"cell": {"a": 4.103, "b": 14.652, "c": 6.112}, "sites": [["Mn", "2a", 0, 0, 0], ["Te", "2d", 0, 0, 0.5], ["Te", "4i", 0, 0.3683, 0], ["Te", "4j", 0, 0.3501, 0.5]], "relaxed_in": "r²SCAN+rVV10", "starting_structure": "a calculated one from the Alexandria database"}, "ground_state": {"method": "r²SCAN+rVV10", "program": "dft", "energy_above_hull_meV_per_atom": 56, "magnetic_order": "antiferromagnetic"}, "notes_on_the_results": {"notes": ["With 2% less and more volume (steps of 0.02 in ln V), and the shape and atoms relaxed, in the same magnetic order, the pressure changes by +0.59 and −0.48 GPa, which is a bulk modulus of 26.6 GPa. Each 1% of volume changes a by 0.14%, b by 0.66% and c by 0.20%.", "The integral of the spin density's size, which is 0.81 μB per atom, changes by −0.54% when squeezed and by +0.51% when stretched, so d ln m/d ln V is 0.26.", "In this method a strain lowers the structure's energy, so it is mechanically unstable, and these results are for it with its symmetry kept."]}, "run_times": {"this_property": ["r²SCAN+rVV10 relaxation in a fixed cell, 8 runs (12 atoms, 288 k-points, spin-polarised): from 17 s (1 step) to 90 s (4 steps) on 16 vCPUs, summing to 6.5 min."]}}